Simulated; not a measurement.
{"fragment": "H2O", "formula": "H2O", "covered_by": "O*, 15 in the cell, or 13.0 a nm²", "face": "NiSi(111)", "about": "Part of a network of reactions for the thermal atomic layer deposition of NiSi on itself. The slab was cut from the crystal at rev-vdW-DF2's lattice (a = 5.156, b = 3.364, c = 5.600 Å), and is 8.2 Å thick, with its lowest 57% of atoms held and Ni and Si outermost. In rev-vdW-DF2 it had the lowest surface energy, by only 1 to 3%, of 39 endings of 9 low-index faces that aren't polar, each in its smallest cell, at chemical potentials midway between those of the film's equilibria with its two neighbouring solids. In rev-vdW-DF2's tests of this slab with Cl, CO and an adatom, a finer k-mesh than the energies' moved an energy of adsorption by up to 0.01 eV (0.8%), a wider cell (where the site was the same) by 0.009 eV (0.7%), and more held layers by 0.03 eV (2.3%), where the percentages are of those energies' mean size.", "method": "Plane-wave PAW DFT in our DFT code. rev-vdW-DF2 made the structures and vibrations, from starts that learned potentials proposed, and r²SCAN+rVV10, optB88-vdW and RPBE are single points on those structures. optB88-vdW is close kin to rev-vdW-DF2, so their agreement shows little. RPBE has no dispersion, so it binds large fragments too weakly, to the slab and to each other. A star marks what is adsorbed. Energies are electronic, with no zero-point energy unless they say so. PET-MAD ran with D3 dispersion. The slab is Ni42Si48, with its lowest 51 atoms held, in a cell of 1.16 nm² by 22.5 Å, with a dipole correction. Its k-mesh is 2×2 shifted for structures and 3×3 shifted for energies, which are extrapolated from a Gaussian smearing of 0.2 eV. Each energy had a search for lower electronic states. rev-vdW-DF2's also tested for a magnet, and the other methods have spin only where it found one. In a bond or a structure the slab's atoms are marked (s) and the layer's (l), and z is from the slab's highest atom under the layer alone. Atoms count as bonded within 1.22 times the sum of their covalent radii plus 0.1 Å, and hollows of different stacking aren't told apart. Wavenumbers are with the slab held still, so by the reduced mass the stretch of a bond to one of its atoms is too low, by up to about half where that atom is much the lighter. The layer is held still too, so the stretch of a heavy atom's bond to one of its light atoms can be several times too low. The layer's copies are spectators, and whatever the equation names is added to them. Every structure has that same count, which stay whole on the slab but are arranged anew, and its energy is taken against the layer alone, as its own search arranged it, which needn't be the lowest way. What is added can squeeze the spectators into the rest of a small cell, which can cost more than on a wide face at this coverage. Only a metal atom that is added, bare or in a complex, may bond to spectators, and not if one of its ligands is their like. Any other bond to one counts as another species, and so as another step. Whether such a layer would form, or last at a process's temperature, isn't tested here.", "the_layer_alone_in_rev-vdW-DF2": {"copies_by_their_bonds": {"O to 2 Si": 9, "O to 1 Ni and 2 Si": 3, "O to 2 Ni and 1 Si": 2, "O to 3 Si": 1}, "copies_under_a_slab_atom": 1, "it_rebuilds_the_face": "It moves atoms of the slab by up to about 1.6 Å."}, "known_errors": ["Against 9 binding energies of H, O and small molecules on Ru, Rh and Ir, derived from measurements, the mean absolute error was 0.33 eV (29% of the mean size) in rev-vdW-DF2, 0.49 (43%) in r²SCAN+rVV10, 0.33 (29%) in optB88-vdW and 0.29 (25%) in RPBE. In rev-vdW-DF2, all of them were too strong. RPBE's error is mostly that of NH₃ and two alkanes, which it binds too weakly or not at all. In rev-vdW-DF2, 7 differences between them of over 0.2 eV (0.61 on average) were 25% off, and 100% had the right sign. So rev-vdW-DF2 missed our pass mark (0.2 eV and 25%, with differences under 50% off and 85% right in sign). Trends between faces are barely tested. No measured case had a halogen, a precursor or a large ligand, or was on Mo or a compound.", "That check is of clean faces. Among spectators only two values were checked, water's binding among O on Ru and CO's barrier to burning among O on Rh (with 0.44 of a layer, against the measured 0.5), and the mean absolute error was 0.18 eV (20% of the mean size) in rev-vdW-DF2, 0.33 (37%) in r²SCAN+rVV10, 0.18 (21%) in optB88-vdW and 0.27 (30%) in RPBE. These are too few for a pass.", "A lower arrangement may exist. A fragment that is no step's reactant has seldom had such a start.", "Of 161 random states and tops on covered faces, a search twice as long from another seed found one lower by over 0.1 eV for 29 (18%), by 1.12 eV at most, and only a higher one for 25. It found one for 1 of the 2 that had none.", "In 14 random cases with no spin in the narrower cells, VASP's r²SCAN+rVV10 gave the saddles' heights over their two ends within 0.008 eV of this program's on average (1.0% of their mean size), and 0.04 eV at worst."], "search": "The learned potential PET-MAD relaxed 118 starts, and then 96 changes to the lowest. Some were set aside, as it bonded to a spectator (33 starts); one of the slab's atoms left its site (22 starts); it broke up (1 start); two spectators came within bonding distance (1 start). Another learned potential relaxed the lowest again. DFT relaxed 3 of the proposed structures.", "reaction": "H2O(g) → H2O*", "its_energy_eV": {"covered": {"rev-vdW-DF2": -1.09, "r²SCAN+rVV10": -1.09, "optB88-vdW": -1.13, "RPBE": -0.41, "range": "0.72 eV, 77% of their mean size (0.04 eV without RPBE)", "signs": "agree"}, "clean": {"rev-vdW-DF2": -0.6, "r²SCAN+rVV10": -0.78, "optB88-vdW": -0.56, "RPBE": -0.21}}, "rise_from_the_clean_face_eV": {"rev-vdW-DF2": -0.5, "r²SCAN+rVV10": -0.31, "optB88-vdW": -0.57, "RPBE": -0.2, "range": "0.37 eV, 94% of their mean size (0.26 eV without RPBE)", "signs": "agree"}, "in_rev-vdW-DF2": {"bonded": "O to 1 Si", "bonded_on_the_clean_face": "O to 1 Si", "bonds_to_the_slab_Å": {"O1–Si(s)": [1.81]}, "own_bonds_Å": {"O1–H2": 1.03, "O1–H3": 1.02}, "bader_charge_e": -0.04, "bader_charges_e": {"O1": -1.31, "H2": 0.63, "H3": 0.63}, "work_function_eV": {"the_layer_alone": 6.24, "with_it": 5.84}, "to_the_nearest_spectators_Å": ["H3–O(l) 1.58", "H2–O(l) 1.61", "O1–O(l) 2.59"], "structure_Å": "O1 0.00 0.00 1.01; H2 -0.27 0.99 1.01; H3 0.93 0.01 0.58; Si(s) -1.15 -0.84 -0.11; O(l) 2.01 0.06 -0.56; O(l) -0.88 2.31 0.31; O(l) -2.42 0.22 0.12"}, "notes_on_the_results": {"doubts": ["H2O*, with the layer, moves an atom of the slab by about 1.8 Å, so it doesn't simply lie on the face as that was cut."]}, "run_times": ["a search for a fragment's layers with the learned potential PET-MAD (111 atoms): 2,216 s on 16 vCPUs (AMD EPYC).", "anneals by molecular dynamics, and relaxations with a learned potential, and not DFT (105 atoms): 117 s on one shared H100.", "relaxations with a learned potential, and not DFT, 2 runs (105 to 108 atoms): 1 to 2 s each on one shared H100.", "rev-vdW-DF2 relaxation of a slab in our DFT code, 6 runs (105 to 108 atoms): 91 to 237 s each on 16 vCPUs (AMD EPYC, Intel Xeon).", "rev-vdW-DF2 single point on a slab in our DFT code, with a search for lower electronic states, 5 runs (105 to 108 atoms): 42 to 413 s each on 16 vCPUs (AMD EPYC, Intel Xeon).", "a search for a fragment's poses with the learned potential PET-MAD (93 atoms): 289 s on 16 vCPUs (AMD EPYC).", "a search for a fragment's poses among spectators with the learned potential PET-MAD (108 atoms): 1,816 s on 16 vCPUs (AMD EPYC).", "r²SCAN+rVV10 single point on a slab in our DFT code, with a search for lower electronic states, 3 runs (105 to 108 atoms): 200 to 255 s each on 16 vCPUs (AMD EPYC, Intel Xeon).", "optB88-vdW single point on a slab in our DFT code, with a search for lower electronic states, 3 runs (105 to 108 atoms): 62 to 129 s each on 16 vCPUs (AMD EPYC, Intel Xeon).", "RPBE single point on a slab in our DFT code, with a search for lower electronic states, 3 runs (105 to 108 atoms): 44 to 59 s each on 16 vCPUs (AMD EPYC, Intel Xeon).", "rev-vdW-DF2 force constants of an adsorbate by finite differences in our DFT code (108 atoms): 426 s on 16 vCPUs (AMD EPYC)."]}